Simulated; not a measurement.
{"title": "The residual resistivity of Al (fcc) with N between the sites, 5.8 for each 100 of all its sites", "composition, at.%": {"Al": 94.5, "N": 5.5}, "the perfect crystal": "Al (fcc), Fm-3m (225)", "series": ["The residual resistivity of Al (fcc) with N between the sites", "The residual resistivity of Al (fcc) with defects, about 6 for each 100 of all the crystal's sites", "The residual resistivity of conductors with N between the sites, about 6 for each 100 of all the crystal's sites"], "method": "The Kubo–Greenwood formula, summed by our own script on the levels and velocities of plane-wave PAW DFT in VASP 6.6.1, in r²SCAN, PBEsol and LDA, all on structures that PBEsol relaxed at 520 eV on 2×2×2 k-points. Each method has one self-consistent run on each cell, on 8 other inequivalent k-points, at 400 eV, with a Gaussian smearing of 0.1 eV and the PBE PAW datasets N and Al. The runs have no spin, and no moments were tried. A periodic cell conducts perfectly by itself, so each one's conductivity, as a mean over directions, was summed with an added scattering rate η of 0.1 to 0.5 eV (a Lorentzian's half width), and fitted to 1/(ρ + aη) + cη. The result is the cells' mean ρ, and the extrapolation is our own. The atoms are at rest, so it leaves out phonons, as well as grain boundaries, surfaces, spin–orbit coupling and localisation beyond the cell.", "structures found by": "Three supercells of different shapes each had 208 Al sites. In each, 12 N atoms were put at random, but at least 2.45 Å apart, on images of one place. That place is the lowest that the learned potential PET-MAD found for a lone one, by relaxing it from 3 holes and points between neighbours. Each cell was shaken and relaxed on PET-MAD, and PBEsol then relaxed its atoms and its cell. The disorder is frozen in, and wasn't annealed. We didn't calculate whether the crystal would hold so much, or would hold it in this form, so a real film may instead have other defects, clusters or a second phase.", "our tests": "We compared about 680 of our results with about 3 defects for each 100 sites, in PBEsol, with the dilute limit by another method and program, which they needn't match exactly. In hosts with ample carriers, about 530 defects with no spin gave a median of 0.99 times that limit, with four fifths between 0.78 and 1.22 times, and all between 0.3 and 2.5. Another 70 weak scatterers, whose limit is under 5 µΩ·cm, gave 0.8 to 2.3 times, and 34 that were run with spin 0.2 to 1.9. In semimetals and other hosts with few carriers, 46 gave 0.1 to 3.3 times. That leaves out the cases that we call unresolved and ten whose guests lay in another place, and no larger amount was compared. The functionals share these errors, so their spread is no bound on them.", "lab check": "This method narrowly passed its lab check on crystals. r²SCAN (or PBEsol, for three with moments) was off by a factor of 1.32 on average, where our limit for passing is 1.35, against the measured residual resistivities of 21 crystals with 2 to 26% of vacancies or solutes. It gave 0.6 to 1.3 times the measured value, but 3.5 times for one nitride whose perfect crystal is unstable. It put in the right order all ten pairs that differ only in amount, and whose measured values differ by over 20%. None had interstitials or exchanged atoms, and none was of NiAl, TiN, Ru, Mo, Rh or Ir.", "results": {"r²SCAN": {"the residual resistivity, in µΩ·cm": 21.2, "the same from each cell alone, µΩ·cm": [23.2, 19.9, 20.4], "the same from η of 0.2 to 0.6 eV, µΩ·cm": 21.7, "the same for the perfect crystal, which should give zero, µΩ·cm": 0.0, "states at the Fermi level, per eV and atom": 0.35, "the perfect crystal's states there": 0.41}, "PBEsol": {"the residual resistivity, in µΩ·cm": 19.6, "the same from each cell alone, µΩ·cm": [21.2, 18.5, 19.0], "the same from η of 0.2 to 0.6 eV, µΩ·cm": 20.0, "the same for the perfect crystal, which should give zero, µΩ·cm": 0.1, "states at the Fermi level, per eV and atom": 0.38, "the perfect crystal's states there": 0.43}, "LDA": {"the residual resistivity, in µΩ·cm": 19.1, "the same from each cell alone, µΩ·cm": [20.7, 18.1, 18.6], "the same from η of 0.2 to 0.6 eV, µΩ·cm": 19.6, "the same for the perfect crystal, which should give zero, µΩ·cm": 0.1, "states at the Fermi level, per eV and atom": 0.38, "the perfect crystal's states there": 0.42}}, "the methods' range, as % of their mean": 11, "the resistivity over the number of defects for each 100 of all the sites, µΩ·cm": {"r²SCAN": 3.7, "PBEsol": 3.4, "LDA": 3.3}, "each element's rough share of the states at the Fermi level within the atoms' spheres, in r²SCAN, %": {"Al": 93, "N": 7}, "the relaxed cells, in PBEsol": {"density, g/cm³": 2.75, "the perfect crystal's density, g/cm³": 2.76, "swelling over the perfect crystal with as many sites, % by volume (unsure by 0.5 points or more)": 3.3, "a guest's mean number of host atoms within 1.25 times its distance from the second nearest": {"Al": 4.0}, "the largest principal strain of any cell against the perfect crystal, at equal volumes, % (unsure by up to 2 points)": 0.4, "rms move of the atoms from their sites, Å": 0.07, "shortest and typical distance from an atom of the first element to the nearest of the second, Å": {"N–N": [2.89, 4.66], "N–Al": [1.86, 1.86], "Al–Al": [2.67, 2.79]}}, "the first cell": {"vectors, Å": [[4.048, -10.142, 10.148], [4.068, -8.134, -12.206], [14.211, 6.097, -0.006]], "atoms, Å": [["N", 11.15, -5.09, 1.0], ["N", 11.22, 1.03, 1.03], ["N", 11.19, -9.13, -7.13], ["N", 19.31, -7.09, -5.09], ["N", 11.15, -13.23, 0.99], ["N", 11.13, -3.07, -1.08], ["N", 9.13, -11.16, -7.12], ["N", 5.09, -9.16, 0.96], ["N", 11.16, -7.1, 3.07], ["N", 5.06, -3.02, -1.06], ["N", 17.25, -13.15, -1.04], ["N", 17.2, -3.07, 5.11], ["Al", 18.31, -4.05, -10.18], ["Al", 18.26, -6.1, -8.17], ["Al", 18.2, -8.16, -6.17], ["Al", 16.24, -12.18, -4.11], ["Al", 18.24, -10.17, -4.08], ["Al", 20.37, -8.19, -4.01], ["Al", 16.18, -14.25, -2.12], ["Al", 18.34, -12.08, -2.11], ["Al", 20.32, -10.13, -2.03], ["Al", 12.17, -6.1, -10.19], ["Al", 14.29, -4.07, -10.1], ["Al", 16.29, -2.01, -10.15], ["Al", 6.09, -2.01, 3.9], ["Al", 12.27, -8.03, -8.19], ["Al", 14.23, -6.07, -8.1], ["Al", 16.26, -4.03, -8.11], ["Al", 10.22, -12.27, -6.07], ["Al", 12.27, -10.22, -6.05], ["Al", 14.24, -8.11, -6.08], ["Al", 16.21, -6.07, -6.09], ["Al", 18.25, -4.0, -6.12], ["Al", 10.16, -14.23, -4.09], ["Al", 12.19, -12.19, -4.09], ["Al", 14.22, -10.14, -4.07], ["Al", 16.21, -8.12, -4.07], ["Al", 18.2, -6.02, -4.03], ["Al", 10.15, -16.27, -2.06], ["Al", 12.17, -14.21, -2.09], ["Al", 14.19, -12.17, -2.06], ["Al", 16.23, -10.11, -2.05], ["Al", 18.27, -8.11, -2.02], ["Al", 16.17, -12.09, 0.04], ["Al", 18.27, -10.12, -0.02], ["Al", 20.28, -8.14, -0.02], ["Al", 6.09, -8.13, -10.19], ["Al", 8.13, -6.12, -10.18], ["Al", 10.16, -4.06, -10.17], ["Al", 6.05, -10.13, -8.16], ["Al", 8.08, -8.08, -8.17], ["Al", 10.18, -6.05, -8.14], ["Al", 12.21, -4.04, -8.12], ["Al", 14.22, -2.02, -8.1], ["Al", 16.24, -0.01, -8.13], ["Al", 6.12, -12.1, -6.19], ["Al", 8.05, -10.07, -6.05], ["Al", 10.1, -8.04, -6.07], ["Al", 12.19, -6.05, -6.11], ["Al", 14.22, -4.04, -6.09], ["Al", 16.25, -2.01, -6.1], ["Al", 8.15, -12.19, -4.04], ["Al", 10.17, -10.16, -4.02], ["Al", 12.19, -8.13, -4.06], ["Al", 14.21, -6.07, -4.07], ["Al", 16.23, -4.04, -4.09], ["Al", 8.13, -14.22, -2.06], ["Al", 10.15, -12.2, -2.07], ["Al", 12.19, -10.15, -2.05], ["Al", 14.22, -8.13, -2.05], ["Al", 16.23, -6.09, -2.04], ["Al", 18.26, -4.05, -2.1], ["Al", 8.1, -16.25, -0.01], ["Al", 10.07, -14.31, -0.09], ["Al", 12.22, -12.12, -0.07], ["Al", 14.22, -10.13, -0.02], ["Al", 16.24, -8.11, -0.02], ["Al", 18.26, -6.12, -0.01], ["Al", 14.22, -12.17, 2.02], ["Al", 16.24, -10.14, 2.02], ["Al", 18.25, -8.14, 2.01], ["Al", 4.07, -8.11, -8.14], ["Al", 6.08, -6.12, -8.13], ["Al", 8.21, -4.12, -8.07], ["Al", 6.07, -8.09, -6.12], ["Al", 8.1, -6.08, -6.1], ["Al", 10.17, -4.04, -6.11], ["Al", 12.19, -2.01, -6.11], ["Al", 14.22, 0.01, -6.1], ["Al", 6.08, -10.12, -4.09], ["Al", 8.11, -8.13, -4.07], ["Al", 10.15, -6.12, -4.11], ["Al", 12.19, -4.06, -4.13], ["Al", 14.22, -2.02, -4.08], ["Al", 16.25, 0.01, -4.09], ["Al", 6.09, -12.19, -2.03], ["Al", 8.13, -10.15, -2.05], ["Al", 10.14, -8.17, -2.06], ["Al", 12.19, -6.16, -2.12], ["Al", 14.25, -4.06, -2.07], ["Al", 16.24, -2.02, -2.07], ["Al", 8.09, -12.2, -0.02], ["Al", 10.16, -10.16, -0.03], ["Al", 12.2, -8.16, -0.06], ["Al", 14.26, -6.12, -0.04], ["Al", 16.24, -4.07, -0.05], ["Al", 8.07, -14.22, 2.01], ["Al", 10.07, -12.15, 2.07], ["Al", 12.18, -10.17, 2.03], ["Al", 14.24, -8.15, 2.0], ["Al", 16.26, -6.13, 2.0], ["Al", 18.22, -4.12, 2.06], ["Al", 14.21, -10.16, 4.04], ["Al", 16.25, -8.14, 4.04], ["Al", 18.26, -6.13, 4.05], ["Al", 4.06, -6.09, -6.1], ["Al", 6.07, -4.08, -6.1], ["Al", 8.11, -2.07, -6.06], ["Al", 4.06, -8.09, -4.09], ["Al", 6.09, -6.1, -4.1], ["Al", 8.11, -4.07, -4.08], ["Al", 10.15, -2.03, -4.12], ["Al", 12.18, 0.0, -4.1], ["Al", 14.21, 2.02, -4.07], ["Al", 6.08, -8.13, -2.09], ["Al", 8.11, -6.11, -2.06], ["Al", 10.1, -4.17, -2.17], ["Al", 12.23, -1.96, -2.12], ["Al", 14.24, 0.02, -2.08], ["Al", 6.17, -10.24, -0.1], ["Al", 8.13, -8.13, -0.03], ["Al", 10.08, -6.17, -0.1], ["Al", 12.32, -4.07, -0.05], ["Al", 14.24, -2.03, -0.02], ["Al", 16.23, 0.0, -0.04], ["Al", 6.06, -12.22, 2.02], ["Al", 8.13, -10.15, 2.0], ["Al", 10.09, -8.18, 1.98], ["Al", 12.33, -6.11, 2.02], ["Al", 14.24, -4.06, 2.0], ["Al", 16.2, -2.04, 1.99], ["Al", 8.08, -12.17, 4.04], ["Al", 10.13, -10.19, 4.06], ["Al", 12.21, -8.22, 4.14], ["Al", 14.24, -6.1, 4.06], ["Al", 16.17, -4.14, 3.98], ["Al", 14.2, -8.12, 6.08], ["Al", 16.23, -6.13, 6.09], ["Al", 18.33, -4.11, 6.16], ["Al", 20.28, -8.11, 4.03], ["Al", 4.06, -4.06, -4.13], ["Al", 6.09, -2.03, -4.09], ["Al", 8.11, -0.02, -4.06], ["Al", 4.05, -6.11, -2.06], ["Al", 6.13, -4.14, -2.12], ["Al", 8.11, -2.01, -2.07], ["Al", 10.15, 0.04, -2.07], ["Al", 12.2, 2.05, -2.07], ["Al", 14.2, 4.06, -2.03], ["Al", 3.98, -8.07, -0.09], ["Al", 6.07, -6.11, -0.04], ["Al", 8.07, -4.08, 0.0], ["Al", 10.1, -1.96, 0.01], ["Al", 12.27, -0.03, -0.09], ["Al", 14.23, 2.04, -0.02], ["Al", 6.12, -8.06, 2.07], ["Al", 8.06, -6.1, 2.02], ["Al", 10.11, -3.99, 2.11], ["Al", 12.21, -2.01, 2.07], ["Al", 14.25, 0.0, 1.99], ["Al", 6.1, -10.15, 4.07], ["Al", 8.1, -8.12, 4.06], ["Al", 10.1, -6.04, 4.17], ["Al", 12.17, -4.01, 4.1], ["Al", 14.18, -2.03, 4.04], ["Al", 16.21, 0.01, 4.02], ["Al", 6.06, -12.2, 6.06], ["Al", 8.11, -10.14, 6.07], ["Al", 10.14, -8.13, 6.14], ["Al", 12.18, -6.1, 6.12], ["Al", 14.17, -4.08, 6.08], ["Al", 16.14, -1.98, 6.18], ["Al", 12.16, -8.12, 8.11], ["Al", 14.2, -6.08, 8.08], ["Al", 16.24, -4.08, 8.15], ["Al", 1.99, -4.06, -2.05], ["Al", 3.96, -1.96, -2.13], ["Al", 6.09, 0.04, -2.05], ["Al", 3.97, -4.11, 0.01], ["Al", 6.14, -1.95, 0.04], ["Al", 8.09, 0.01, -0.04], ["Al", 10.12, 2.09, -0.06], ["Al", 12.21, 4.1, 0.0], ["Al", 4.05, -6.07, 2.02], ["Al", 6.09, -4.06, 2.0], ["Al", 8.13, -2.05, 1.99], ["Al", 10.1, -0.05, 2.08], ["Al", 12.25, 2.14, 2.1], ["Al", 4.09, -8.09, 4.03], ["Al", 6.07, -6.09, 4.06], ["Al", 8.16, -4.1, 4.05], ["Al", 10.18, -2.0, 4.1], ["Al", 12.18, 0.02, 4.09], ["Al", 6.1, -8.12, 6.1], ["Al", 8.13, -6.11, 6.1], ["Al", 10.16, -4.06, 6.13], ["Al", 12.17, -2.02, 6.12], ["Al", 6.08, -10.13, 8.14], ["Al", 8.09, -8.1, 8.11], ["Al", 10.14, -6.08, 8.13], ["Al", 2.0, -2.03, -0.01], ["Al", 4.04, 0.04, -0.01], ["Al", 6.07, 2.05, 0.0], ["Al", 2.03, -4.05, 2.01], ["Al", 4.02, -2.0, 2.01], ["Al", 6.08, 0.05, 2.0], ["Al", 3.98, -4.12, 4.02], ["Al", 4.08, -6.11, 6.1], ["Al", 4.06, -8.13, 8.16], ["Al", 4.08, -8.14, -12.18]]}, "run_times": ["relaxations with the learned potential PET-MAD, and not DFT, 5 runs (59 to 220 atoms): 30 to 56 s each on 4 vCPUs (AMD EPYC).", "PBEsol relaxation, in VASP, 4 runs (208 to 220 atoms): 620 to 2,338 s each on 32 vCPUs (AMD EPYC).", "r²SCAN single point with optical matrix elements, in VASP, 6 runs (208 to 220 atoms): 812 to 2,606 s each on 32 vCPUs (AMD EPYC, Intel Xeon).", "PBEsol single point with optical matrix elements, in VASP, 6 runs (208 to 220 atoms): 321 to 1,076 s each on 32 vCPUs (AMD EPYC, Intel Xeon).", "LDA single point with optical matrix elements, in VASP, 6 runs (208 to 220 atoms): 353 to 1,073 s each on 32 vCPUs (AMD EPYC, Intel Xeon)."]}